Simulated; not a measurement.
{"formula": "SbI3", "space_group": "R-3", "property": "spin–orbit splittings at the band edges", "method": {"name": "r²SCAN with spin–orbit coupling", "program": "dft", "known_error": "In our tests on 11 semiconductors with no atom heavier than tellurium, r²SCAN's split-off energies were typically 5% under the measured ones (in Carrier and Wei, arXiv:cond-mat/0403409), while its gaps are usually too narrow, and its spin splittings have had only one test against measurement (Sakano et al., arXiv:1205.3005)."}, "notes": ["The bands, and so the gap, were made self-consistent with spin–orbit coupling, with no atom moved.", "The crystal has an inversion, which with time reversal keeps every level twofold, so no band's spins are split.", "Coordinates of k are in the reciprocal axes of the conventional cell.", "The remaining notes are on the crystal's structure and ground state.", "The gap of a halide in r²SCAN+rVV10 is typically 25 to 35% too narrow, by our tests.", "With spin–orbit coupling a gap in r²SCAN+rVV10 is usually too narrow, so it needn't be nearer the real one than the gap without."], "values": {"r²SCAN_gap_without_the_coupling_eV": 2.27, "r²SCAN_gap_with_the_coupling_eV": 1.85, "valence_top_at": "near k = (0, 0, 1.25)", "conduction_bottom_at": "near k = (0, 0, 0.5)", "valence_spin_splitting_meV": 0, "valence_spin_splitting_coefficient_α_eV_Å": 0, "conduction_spin_splitting_meV": 0, "conduction_spin_splitting_coefficient_α_eV_Å": 0}, "measured": ["The measured band gap is about 2.1 eV, an indirect gap, at room temperature, on a single crystal, taken here to be of the form with space group R-3 (quoted by Huang et al., arXiv:2008.08959, 2020).", "A measured gap includes the effects of vibrations and of spin–orbit coupling, which usually narrow it, and an optical one is lower again by the exciton's binding. Where the gap is indirect, a value that isn't said to be direct or indirect may be the lowest direct gap.", "Measured: band gap 2.1 eV (single crystal, 295 K, optical absorption).", "Measured: band gap 2.2 eV."], "structure": {"cell": {"a": 7.424, "c": 20.703}, "sites": [["Sb", "6c", 0, 0, 0.1683], ["I", "18f", 0.0058, 0.3366, 0.919]], "relaxed_in": "r²SCAN+rVV10", "starting_structure": "a measured one from the Crystallography Open Database"}, "ground_state": {"method": "r²SCAN+rVV10", "program": "dft", "energy_above_hull_meV_per_atom": 0, "magnetic_order": "none"}, "notes_on_the_results": {"notes": ["Without the coupling, neither edge is a threefold level that lies clear of the other bands, so no split-off energy is given."]}, "run_times": {"this_property": ["r²SCAN single point, 2 runs (8 atoms): 9 s (3×3×3 k-mesh) and 13 s (5×5×5 k-mesh) on 4 vCPUs (AMD EPYC).", "r²SCAN single point with band energies, 3 runs (8 atoms, 3×3×3 k-mesh): from 11 s (bands at 15 k-points) to 17 s (bands at 51 k-points) on 4 vCPUs (AMD EPYC), summing to 43 s.", "r²SCAN+SOC single point with band energies (8 atoms, 3×3×3 k-mesh, with a search for the band edges over many further k-points): 11 s on 16 vCPUs (AMD EPYC).", "Together these used 7.3 vCPU-minutes."]}}